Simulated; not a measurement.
{"formula": "TaSe5", "space_group": "Cmcm", "property": "relaxed structure and formation energy", "method": {"name": "r²SCAN+rVV10", "program": "dft", "known_error": "On layered crystals in our tests, it missed measured formation enthalpies by 0.08 eV per atom and volumes by 1.9% on average. Its competing phases and elements may have used any of our builds. Put on one zero, their energies agreed within 0.13 meV per atom in nine of ten, but about one magnetic run in fifty ended in another state."}, "notes": ["A learned potential took the relaxation's first steps, and DFT finished it. No distortion of lower symmetry was looked for, except any that an order of spins or orbitals brings, so the crystal may be unstable against one.", "The values with spin–orbit coupling rest on a further run, with no atom moved. All the others leave it out.", "The hull is built from a list of measured and predicted phases of these elements, in the same method. Most of those were relaxed by a learned potential and then loosely by DFT, which in a few left the potential's cell as it was.", "In our tests the cohesive energies of 22 transition metals missed by 0.4 eV per atom on average, and a compound carries its elements' errors in proportion.", "The states at the Fermi level are averaged over about 0.1 eV.", "A label such as Se1 counts that element's sites, in the structure's order.", "The formation energy is relative to bcc Ta and trigonal Se.", "Our list of phases has no other structure of this formula, so none was compared."], "values": {"formation_energy_eV_per_atom": -0.434, "energy_above_hull_meV_per_atom": 74, "cohesive_energy_eV_per_atom": 4.08, "band_gap_eV": 0.0, "states_at_fermi_level_per_eV_per_atom": 0.24, "unenhanced_sommerfeld_coefficient_mJ_per_K2_per_mol_of_atoms": 0.57, "density_g_per_cm3": 6.42, "volume_Å3_per_atom": 24.83, "magnetic_order": "none", "formation_energy_with_spin_orbit_eV_per_atom": -0.431, "band_gap_with_spin_orbit_eV": 0.0, "states_at_fermi_level_with_spin_orbit_per_eV_per_atom": 0.24, "dimensions_of_bonding": 2, "is_polar": false, "nearest_neighbours_Å": {"Se–Se": 2.33, "Ta–Se": 2.61}, "neighbours": {"Ta": "8 Se (2 at 2.61, 2 at 2.65 and 4 at 2.67 Å)", "Se1": "2 Ta at 2.61 Å (85° apart) and 4 Se at 3.01 Å", "Se2": "4 Se (2 at 2.62 and 2 at 3.01 Å) and 1 Ta at 2.65 Å", "Se3": "1 Se at 2.33 Å and 2 Ta at 2.67 Å"}, "shortest_distances_of_other_pairs_Å": {"Ta–Ta": 3.52}, "lowest_mixture_of_other_formulas": [{"formula": "TaSe3", "space_group": "P2_1/m", "share_of_atoms": 0.667, "formation_energy_eV_per_atom": -0.762, "structure_is_from": "the Materials Project"}, {"formula": "Se", "share_of_atoms": 0.333}], "energy_above_that_mixture_meV_per_atom": 74}, "structure": {"cell": {"a": 3.525, "b": 13.476, "c": 12.545}, "sites": [["Ta", "4c", 0, 0.2001, 0.25], ["Se", "4c", 0, 0.8427, 0.25], ["Se", "8f", 0, 0.2918, 0.063], ["Se", "8f", 0, 0.4215, 0.657]], "relaxed_in": "r²SCAN+rVV10", "before_relaxation": {"source": "a calculated one from the Alexandria database", "space_group": "Cmcm", "cell": {"a": 3.542, "b": 14.693, "c": 12.708}, "sites": [["Ta", "4c", 0, 0.2045, 0.25], ["Se", "4c", 0, 0.8367, 0.25], ["Se", "8f", 0, 0.2889, 0.0637], ["Se", "8f", 0, 0.4076, 0.6572]]}}, "notes_on_the_results": {"notes": ["Through its 8 Se, Ta shares faces with 2 Ta.", "The strongest bonds, judged by their lengths, form layers, and the shortest contact between those is Se–Se at 3.82 Å.", "No lower state came from starting with parallel or opposed spins.", "Its electrons could fill whole bands, but these overlap the next by at least 1.34 eV."]}, "run_times": {"relaxation_and_ground_state": ["The learned potential PET-MAD, first guess at the structure, which DFT may not use (12 atoms): 11 s on 4 vCPUs (Intel Xeon).", "r²SCAN+rVV10 single point, 7 runs (12 atoms): from 13 s (144 k-points, light settings) to 65 s (144 k-points, spin-polarised, light settings) on 4 vCPUs, summing to 3.1 min.", "r²SCAN+rVV10 single point, 3 runs (24 atoms, spin-polarised, light settings): from 11 s to 33 s (both of those: 72 k-points) on 16 vCPUs, summing to 56 s.", "r²SCAN+rVV10 single point (24 atoms, 72 k-points, spin-polarised, light settings): 3 s on one H100 GPU.", "r²SCAN+rVV10 relaxation, 2 runs (12 atoms): 81 s (180 k-points, 10 steps) and 2.6 min (324 k-points, 6 steps) on 4 vCPUs (Intel Xeon).", "r²SCAN+rVV10 single point with band energies (12 atoms, 180 k-points, bands at 153 k-points): 1.9 min on 4 vCPUs (Intel Xeon Platinum 8259CL).", "r²SCAN+rVV10 single point with density of states (12 atoms, 96 k-points, 768-point k-mesh for the density of states): 61 s on 4 vCPUs (Intel Xeon Platinum 8488C).", "r²SCAN+rVV10+SOC single point with density of states (12 atoms, 96 k-points, 768-point k-mesh for the density of states): 1.7 min on 16 vCPUs (Intel Xeon).", "Together these used 83 vCPU-minutes and 3 s of an H100."]}}